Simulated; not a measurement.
{"formula": "SrCuSeF", "space_group": "P4/nmm", "property": "lattice thermal conductivity", "of": {"temperature_K": 300}, "method": {"name": "the phonons' Boltzmann equation with three-phonon, four-phonon and isotope scattering, and wave-like tunnelling between branches, on forces from r²SCAN", "program": "The DFT code, phono3py 4.13 and FourPhonon 1.3, with our own scripts for the force constants", "known_error": "In our tests near 300 K, some in PBEsol, crystals that were too anharmonic for this method or had imaginary modes came out at 0.3 to 4 times the measured value."}, "notes": ["The crystal is taken as perfectly ordered, and any mixing of its elements on one kind of site, as in a solid solution, would usually lower the conductivity, and greatly if their masses differ widely.", "Wavevectors q are in the reciprocal axes of the conventional cell.", "The remaining notes are on the crystal's structure and ground state.", "r²SCAN puts Cu's and Ag's filled d levels too high, so such a compound's gap is typically 0.6 to 1.1 eV too narrow, and can close."], "caution": "Some of these results are doubtful; see the notes after them.", "structure": {"origin_choice": 2, "cell": {"a": 4.05, "c": 8.846}, "sites": [["Sr", "2c", 0.25, 0.25, 0.3392], ["Cu", "2a", 0.75, 0.25, 0], ["Se", "2c", 0.25, 0.25, 0.8318], ["F", "2b", 0.75, 0.25, 0.5]], "relaxed_in": "r²SCAN", "starting_structure": "a calculated one from the Materials Project"}, "values": {"conductivity_W_per_m_K": null}, "ground_state": {"method": "r²SCAN", "program": "dft", "energy_above_hull_meV_per_atom": 0, "magnetic_order": "none"}, "notes_on_the_results": {"notes": ["The conductivity isn't settled, since at 300 K the calculated widths of its phonons are on average 22.6% of their frequencies, counting none as over 100%, and we trust this perturbation theory only up to 8%. Without four-phonon scattering, whose calculated rates are unsure once they are so high, the mean width would be 10.3%. The fitted force constants give no imaginary phonon.", "The solution itself came to 0.89 W/(m K), as a mean over directions. That and the figures below may be far off, and count as no values. In our tests, crystals that were too anharmonic mostly came out at 0.4 to 0.9 times their measured conductivities, but CuI at 4 times. The force constants were fitted to the forces in 90 randomly displaced supercells, with Born charges found by perturbation theory with r²SCAN.", "By direction, the solution came to 1.16 W/(m K) in the plane of a and b, and 0.36 along c.", "The heat capacity is 2.16 MJ/(m³ K). In displacements as large as classical thermal motion's, the cubic forces are 24% of the harmonic ones. The strongest bonds set that figure, which says little of a loosely held atom. Over all the modes, most of which carry little heat, the phonons' widths are on average 22.6% of their frequencies, and would be 10.3% without four-phonon scattering. Four-phonon collisions make 26% of the scattering of those that carry the heat.", "Half of the heat is carried by phonons below 224 cm⁻¹, and nine tenths below 311, in a spectrum that reaches 380. Half is carried by free paths of over 1.9 nm, in modes that hold 7.2% of the heat capacity. Half is carried by phonons that are faster than 1.8 km/s, and half by those that live longer than 1.0 ps. These medians follow whichever modes still carry the heat, so more scattering can raise them. Those figures are of the mean over directions. In the worst one, half of the heat is carried by modes that hold 0.19% of the heat capacity, and the carriers' velocities have a median component that way of 1.6 km/s, and their lifetimes a median of 1.1 ps. In the best, those are 5.5%, 1.4 km/s and 1.0 ps.", "By frequency, in steps of 50 cm⁻¹ from zero, the shares of the heat are 12, 11, 18, 5, 19, 21 and 13%, with 1% above 350. By branch, counted from the lowest at each wavevector, the first 6 carry 2, 5, 6, 1, 1 and 1%, and the other 18 together 85%.", "These are the 8 modes with the largest shares of the heat on this mesh of 1,183 wavevectors, each with its number of equivalent wavevectors, its frequency, speed and lifetime, and their joint share: branch 3 at q = (1/13, 0, 0), ×4, 30 cm⁻¹, 4.5 km/s, 5.2 ps, 2.9%; branch 24 at q = (1/13, 0, 1/7), ×8, 332 cm⁻¹, 8.9 km/s, 1.2 ps, 2.4%; branch 3 at q = (0, 0, 1/7), ×2, 21 cm⁻¹, 3.8 km/s, 5.6 ps, 0.9%; branch 2 at q = (1/13, 1/13, 0), ×4, 26 cm⁻¹, 2.7 km/s, 5.1 ps, 0.8%; branch 24 at q = (1/13, 1/13, 2/7), ×8, 337 cm⁻¹, 5.8 km/s, 0.94 ps, 0.8%; branch 24 at q = (1/13, 1/13, 1/7), ×8, 319 cm⁻¹, 5.3 km/s, 1.1 ps, 0.8%; branch 2 at q = (1/13, 1/13, 1/7), ×8, 28 cm⁻¹, 2.5 km/s, 2.9 ps, 0.7%; branch 2 at q = (1/13, 0, 1/7), ×8, 17 cm⁻¹, 2.0 km/s, 3.8 ps, 0.7%. The modes nearest Γ also stand for the longer waves that the mesh misses, so their shares, and those of the lowest frequencies, depend on the mesh. The four-phonon rates are sampled at random, so the lifetime and share of a mode that is scattered mostly that way can be far off.", "It would be 63% higher without four-phonon scattering, the same with one isotope of each element, and 2% lower by relaxation times, which treat every collision as resisting the flow. The rise without four-phonon scattering is more than those collisions' share suggests, partly since it rests on modes with little other scattering, which are sampled coarsely. Tunnelling between modes gives 22% of it, or 0.20 W/(m K), which is left out of the shares of the heat above. Our own correction for the longest sound waves, which phono3py's mesh samples poorly, gives 3% of the conductivity. In grains of 100 nm, whose walls scatter every phonon, it is 0.87 W/(m K), or 98% as much. Of the heat in those grains, tunnelling aside, half is carried below 225 cm⁻¹ and nine tenths below 311, and the lowest three branches carry 12%. With the bulk crystal's tunnelling, the conductivity within such a grain is 1.13 W/(m K) along a, 1.13 along b and 0.35 along c. Tunnelling isn't calculated again for the mean values without four-phonon scattering, with one isotope of each element and in grains, but is held at 0.20 W/(m K).", "By the fitted force constants, the lowest optical mode at Γ is 40 cm⁻¹, moving the atoms mostly perpendicular to c, with 69% of its kinetic energy on Cu and 28% on Se; and the lowest mode of the waves that double the cell, at Z, is 28 cm⁻¹, moving the atoms mostly perpendicular to c, with 46% of its kinetic energy on Cu, 28% on Se and 22% on Sr. Under 40 cm⁻¹ the fit can be off by tens of cm⁻¹, and can hide a weak instability.", "At 300 K its phonons are strongly damped. Heat then also shifts their frequencies, which is left out, and can change the value by a third or more.", "A separate calculation of its harmonic spectrum, by frozen waves, found no imaginary mode at its own wavevectors."]}, "run_times": {"this_property": ["Drawing of randomly displaced supercells: 1 s on 4 vCPUs (AMD EPYC).", "r²SCAN single point, 82 runs: from 17 s (24 atoms, 12 k-points) to 40 s (40 atoms, 8 k-points) on 4 vCPUs (AMD EPYC), summing to 41 min.", "r²SCAN single point, 12 runs: from 14 s (40 atoms, 12 k-points) to 29 s (40 atoms, 3×3×3 k-mesh) on 16 vCPUs (AMD EPYC), summing to 3.5 min.", "r²SCAN DFPT permittivity and Born charges with their ground state (8 atoms, 100 k-points, further k-points of its own for the field's response): 79 s on 4 vCPUs (AMD EPYC).", "phono3py and FourPhonon, phonon Boltzmann transport with three-phonon scattering and randomly sampled four-phonon processes, after a fit of force constants to given forces (8 atoms, 1,183 three-phonon q-points): 3.1 min on 16 vCPUs (AMD EPYC).", "Together these used 4.5 vCPU-hours."]}}